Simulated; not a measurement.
{"formula": "HfCo", "space_group": "Pm-3m", "property": "relaxed structure and ground state", "method": {"name": "r²SCAN", "program": "ABINIT 10.8.3", "in_general": "The crystal is relaxed with density functional theory in ABINIT, a plane-wave PAW code, using r²SCAN, a meta-GGA functional, with spin. DFT starts from a learned potential's guess (PET-MAD or PET-OMat) where that lies near the starting structure, and from the starting structure too where the guess goes far. A few collinear magnetic orders are tried wherever a moment survives, and the relaxation keeps the starting symmetry unless such an order lowers it. All this is at 0 K, for perfectly ordered crystals, without zero-point energy, spin–orbit coupling, a Hubbard U or long-range dispersion forces. ABINIT's PAW files are the JTH set, which was made with PBE.", "caveats": ["In our tests r²SCAN made most magnetic metals' net moments too large, a few by over half. A weak moment can be several times too large, and even a large one may not be real.", "r²SCAN puts the magnetic metals Cr, Fe and Co too low in energy beside many of their compounds, so one that has been made can seem unstable, most of all where that element is among its competing phases. In our tests, the formation energies of CoSb, Co₂P, Zr₂Co, HfCo₂, FeGe, FeSi and Cr₃Si lay about 0.1 to 0.2 eV per atom above measured ones, but those of Pt's alloys with Cr or Fe (CrPt₃, FePt, FePt₃ and Fe₃Pt) lay about as far below."]}, "notes": ["r²SCAN puts the magnetic metals Cr, Fe and Co too low in energy beside many of their compounds, so one that has been made can seem unstable, most of all where that element is among its competing phases. In our tests, the formation energies of CoSb, Co₂P, Zr₂Co, HfCo₂, FeGe, FeSi and Cr₃Si lay about 0.1 to 0.2 eV per atom above measured ones, but those of Pt's alloys with Cr or Fe (CrPt₃, FePt, FePt₃ and Fe₃Pt) lay about as far below.", "In our tests r²SCAN made most magnetic metals' net moments too large, a few by over half. A weak moment can be several times too large, and even a large one may not be real."], "values": {"volume_Å3_per_atom": 15.9, "density_g_per_cm3": 12.4, "formation_energy_eV_per_atom": -0.433, "band_gap_eV": 0.0, "magnetic_order": "ferromagnetic", "net_spin_moment_μB_per_formula_unit": 0.96, "largest_atomic_spin_moment_μB": 1.43}, "structure": {"cell": {"a": 3.168}, "sites": [["Hf", "1a", 0, 0, 0], ["Co", "1b", 0.5, 0.5, 0.5]], "relaxed_in": "r²SCAN", "starting_structure": "a measured one from the Crystallography Open Database", "before_relaxation": {"space_group": "Pm-3m", "cell": {"a": 3.164}, "sites": [["Hf", "1a", 0, 0, 0], ["Co", "1b", 0.5, 0.5, 0.5]]}}, "measured": ["Measured at an unlisted temperature: a = 3.164 Å (Journal of the Less-Common Metals 64, 277, 1979; COD 1525530). The relaxed volume is 0.4% larger."], "notes_on_the_results": {"notes": ["Relaxed HfCo: space group Pm-3m, 2 atoms in the primitive cell, 15.90 Å³ per atom, 12.40 g/cm³", "Neighbours: Hf has 8 Co at 2.74 Å and 6 Hf at 3.17 Å. Co has 8 Hf at 2.74 Å and 6 Co at 3.17 Å.", "Formation energy: −0.433 eV per atom, from hcp Hf (space group P6_3/mmc) and ferromagnetic fcc Co (space group Fm-3m, lower in r²SCAN than its usual form).", "Magnetism: ferromagnetic, with a net moment of 0.96 μB per formula unit (μ₀M = 0.352 T). The moments within atomic spheres, whose radii are about 0.4 of each atom's shortest bond and so grow with it, are Hf −0.18, Co 1.43 μB.", "This is the lowest state found from seven collinear starts. On the structure relaxed from parallel spins, rougher runs with fewer k-points give the states these energies in meV per Co: parallel, −345; parallel (1.4 μB on only half of the Co), −178; no moments, 0. With each relaxed and with the full k-points, the best other state lies 372 meV per Co higher.", "Band gap (r²SCAN): none, so it is a metal. The density of states at the Fermi level, averaged over about 0.1 eV, is 0.38 per eV per atom. Its spin polarisation is 63%, in favour of the majority spin."]}, "run_times": {"this_calculation": ["ABINIT, r²SCAN single point, 11 runs: from 32 s (2 atoms, 1,372 k-points, light settings) to 37 min (8 atoms, 432 k-points, spin-polarised, light settings) on 16 vCPUs, summing to 83 min.", "The learned potential PET-OMat, finite-difference Hessian to precondition DFT's relaxation, 4 runs: from 7 s (2 atoms) to 8 s (4 atoms) on 4 vCPUs (AMD EPYC), summing to 30 s.", "ABINIT, r²SCAN relaxation, 4 runs: from 77 s (2 atoms, 3,456 k-points, 2 steps) to 5.8 min (4 atoms, 12×12×12 k-mesh, spin-polarised, 2 steps) on 16 vCPUs (AMD EPYC), summing to 11 min.", "ABINIT, r²SCAN single point with band energies (2 atoms, 3,456 k-points, bands at 140 k-points, spin-polarised): 86 s on 16 vCPUs (Intel Xeon).", "Together these used 26 vCPU-hours."]}}